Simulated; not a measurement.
{"formula": "C12H10Eu2O16", "space_group": "P-1", "property": "effective masses", "method": {"name": "r²SCAN+rVV10 without spin–orbit coupling or phonons, as the bare bands' conductivity masses, averaged over each edge's carriers at 300 K", "program": "The DFT code and BoltzTraP2 26.3.1", "known_error": "We have no test on magnets or on bands as narrow as its electrons' and holes', whose masses depend strongly on the functional, and whose real carriers often hop as small polarons."}, "notes": ["A carrier's mass is the harmonic mean over directions.", "The distance to the next band is the least at one k-point, among the states within 0.1 eV of the edge.", "A density-of-states mass is that of one band with both spins which would hold as many carriers.", "Spin–orbit coupling on its heavy atoms can change the masses markedly.", "The moments are held in their order, which a real crystal may have lost at 300 K. Another order, even of nearly the same energy, can halve or double a heavy mass.", "Values are capped at 50 mₑ. A heavier mass is only rough, and the interpolation's noise can make it far too light.", "Coordinates of k are in the reciprocal axes of the conventional cell.", "The remaining notes are on the crystal's structure and ground state.", "r²SCAN puts Eu's filled 4f levels too high, which narrows the gap of a compound of divalent Eu or closes it, and its volume can be 5% too small. It also binds trivalent Eu too weakly, by about 0.6 eV for each Eu atom beyond its usual error, in our test against measurement.", "Beside the open 4f shell of trivalent Ce, Eu or Yb, the gap in r²SCAN+rVV10 usually opens at the 4f levels, and was 4 to 8 times too narrow in our tests on five oxides.", "r²SCAN+rVV10 can choose the wrong magnetic order, or give one to a crystal that really has none."], "caution": "Some of these results are doubtful; see the notes after them.", "structure": {"cell": {"a": 5.974, "b": 8.687, "c": 8.996, "alpha": 110.21, "beta": 111.67, "gamma": 90.86}, "sites": [["Eu", "2i", 0.2034, 0.1428, 0.3124], ["H", "2i", 0.0185, 0.163, 0.6027], ["H", "2i", 0.1602, 0.7692, 0.5316], ["H", "2i", 0.2936, 0.8627, 0.9712], ["H", "2i", 0.2504, 0.5075, 0.1679], ["H", "2i", 0.3084, 0.7673, 0.7895], ["C", "2i", 0.1897, 0.2041, 0.9337], ["C", "2i", 0.3572, 0.3547, 0.9693], ["C", "2i", 0.363, 0.5045, 0.0962], ["C", "2i", 0.3838, 0.5324, 0.5081], ["C", "2i", 0.4965, 0.3495, 0.8724], ["C", "2i", 0.4817, 0.8105, 0.2545], ["O", "2i", 0.0158, 0.8229, 0.5069], ["O", "2i", 0.0494, 0.1223, 0.778], ["O", "2i", 0.1903, 0.1675, 0.0566], ["O", "2i", 0.2029, 0.819, 0.8456], ["O", "2i", 0.187, 0.4362, 0.4211], ["O", "2i", 0.4199, 0.9261, 0.1995], ["O", "2i", 0.417, 0.6822, 0.6099], ["O", "2i", 0.4883, 0.1826, 0.5981]], "relaxed_in": "r²SCAN+rVV10", "starting_structure": "a measured one from the Crystallography Open Database"}, "values": {"electron_mass_mₑ": 42, "electron_masses_by_direction_mₑ": {"at 15° from the normal to the ac plane": 18, "at 26° from the normal to the bc plane": "over 50", "at 15° from [10−1]": "over 50"}, "electron_density_of_states_mass_mₑ": 13, "effective_density_of_conduction_states_at_300_K_per_cm3": 1.2e+21, "conduction_bottom_at": "near k = (0.06, −0.42, 0.54)", "distance_to_the_next_conduction_band_of_its_spin_eV": 0.01, "distance_to_the_conduction_bottom_of_the_other_spin_eV": 3.17, "hole_mass_mₑ": 3.9, "hole_masses_by_direction_mₑ": {"along a": 1.4, "at 15° from the normal to the ac plane": 28, "at 22° from [101]": "over 50"}, "hole_density_of_states_mass_mₑ": 4.2, "effective_density_of_valence_states_at_300_K_per_cm3": 2.2e+20, "valence_top_at": "zone-boundary point k = (0.5, 0, 0)", "distance_to_the_next_valence_band_of_its_spin_eV": 0.05, "distance_to_the_valence_top_of_the_other_spin_eV": 0.07}, "ground_state": {"method": "r²SCAN+rVV10", "program": "dft", "energy_above_hull_meV_per_atom": 90, "magnetic_order": "ferromagnetic", "kind_of_order_is_decided_in_this_method": false}, "notes_on_the_results": {"notes": ["Electrons, whose edge lies at a point near k = (0.06, −0.42, 0.54): 17.9 mₑ at 15° from the normal to the ac plane, 93 at 26° from the normal to the bc plane and 190 at 15° from [10−1], with a harmonic mean of 41.6. Their density-of-states mass, that of one band with both spins which would hold as many carriers as all their valleys do, is 13.2 mₑ. At the edge's own wavevector, the next band of its spin lies 0.07 eV higher. Among the states within 0.1 eV of the edge, that vertical distance falls to about 0.01 eV. The other spin's edge lies about 3.17 eV higher.", "Holes, whose edge lies at the zone-boundary point k = (0.5, 0, 0): 1.41 mₑ along a, 27.5 at 15° from the normal to the ac plane and 53 at 22° from [101], with a harmonic mean of 3.92. Their density-of-states mass, that of one band with both spins which would hold as many carriers as all their valleys do, is 4.23 mₑ. At the edge's own wavevector, the next band of its spin lies 0.18 eV lower. Among the states within 0.1 eV of the edge, that vertical distance falls to about 0.05 eV. The other spin's edge lies about 0.07 eV lower.", "HSE06 puts the conduction bottom at zone-boundary point k = (0, 0.5, 0), so the electrons' masses may differ from these.", "The gap of these bands, 0.29 eV, is well under HSE06's, 2.75, so their edges may be other states than the real ones, or have other shapes.", "The remaining notes are on the crystal's structure and ground state.", "Its Eu has a moment of about 6 μB, which marks it as trivalent, or nearly so. The real trivalent ion has no moment in its ground state, since its orbital moment, which is left out here, cancels its spin. r²SCAN+rVV10 also puts its one empty majority-spin 4f level at or just above the Fermi level, which closes any real gap or makes it far too narrow.", "The magnetic order is undecided, since the lowest states are too close to rank with confidence.", "The gap depends on the order: in r²SCAN+rVV10 and on the same k-points, another state, with opposed spins and no net moment, has a gap that is 0.06 eV wider."]}, "run_times": {"this_property": ["r²SCAN+rVV10 single point with band energies, 6 runs (40 atoms, 120 k-points, spin-polarised): from 49 s (bands at 1 k-point) to 2.3 min (bands at 298 k-points) on 16 vCPUs (AMD EPYC), summing to 10 min.", "BoltzTraP2, band interpolation and Boltzmann transport (40 atoms, 10 bands, 596 irreducible k-points): 12 s on 4 vCPUs (Intel Xeon).", "Together these used 2.7 vCPU-hours."]}}